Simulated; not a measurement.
{"formula": "Sb2XeF16", "space_group": "P-1", "property": "electric field gradients and quadrupole couplings", "method": {"name": "r²SCAN+rVV10", "program": "dft", "known_error": "In our tests on 74 crystals, 83 quadrupole couplings of various elements lay typically 10% from the measured ones, and within 25% four times in five, though small ones can be far off."}, "notes": ["The gradients are for atoms at rest. Vzz is the tensor's principal value of largest size. A coupling is the size of eQVzz/h, for the isotope's tabulated quadrupole moment Q (Stone, IAEA, INDC(NDS)-0833, 2021). A site's number counts its element's sites in the structure's order.", "Spin–orbit coupling is left out, which can move the gradients at and beside Sb and Xe. In our tests it moved some heavy elements' by next to nothing, and Bi's in Bi₂Se₃ by over half.", "The remaining notes are on the crystal's structure and ground state.", "In a crystal of molecules, the gap in r²SCAN+rVV10 was typically 35 to 45% narrower than by G₀W₀ in our tests.", "With spin–orbit coupling a gap in r²SCAN+rVV10 is usually too narrow, so it needn't be nearer the real one than the gap without."], "caution": "The crystal's structure or ground state is in some doubt; see the notes after the results.", "values": {"sites": {"Sb1": {"Vzz_1e21_V_per_m2": 15.9, "asymmetry": 0.35, "Vzz_axis": "towards a neighbouring F", "isotope": "121Sb", "quadrupole_coupling_size_MHz": 209, "highest_NQR_line_MHz": 61.3}, "Sb2": {"Vzz_1e21_V_per_m2": 10.1, "asymmetry": 0.08, "Vzz_axis": "towards a neighbouring F", "isotope": "121Sb", "quadrupole_coupling_size_MHz": 132, "highest_NQR_line_MHz": 39.6}, "Xe": {"Vzz_1e21_V_per_m2": -59.9, "asymmetry": 0.02, "isotope": "131Xe", "quadrupole_coupling_size_MHz": 165, "highest_NQR_line_MHz": 82.6}, "F1": {"Vzz_1e21_V_per_m2": 17.0, "asymmetry": 0.07}, "F2": {"Vzz_1e21_V_per_m2": 15.7, "asymmetry": 0.08}, "F3": {"Vzz_1e21_V_per_m2": 17.6, "asymmetry": 0.06}, "F4": {"Vzz_1e21_V_per_m2": 17.4, "asymmetry": 0.05}, "F5": {"Vzz_1e21_V_per_m2": 24.2, "asymmetry": 0.11}, "F6": {"Vzz_1e21_V_per_m2": 16.2, "asymmetry": 0.3}, "F7": {"Vzz_1e21_V_per_m2": 16.9, "asymmetry": 0.03}, "F8": {"Vzz_1e21_V_per_m2": 16.2, "asymmetry": 0.04}, "F9": {"Vzz_1e21_V_per_m2": 24.2, "asymmetry": 0.12}, "F10": {"Vzz_1e21_V_per_m2": 17.2, "asymmetry": 0.07}, "F11": {"Vzz_1e21_V_per_m2": 17.3, "asymmetry": 0.04}, "F12": {"Vzz_1e21_V_per_m2": 24.2, "asymmetry": 0.09}, "F13": {"Vzz_1e21_V_per_m2": 16.6, "asymmetry": 0.03}, "F14": {"Vzz_1e21_V_per_m2": 31.2, "asymmetry": 0.01}, "F15": {"Vzz_1e21_V_per_m2": 24.1, "asymmetry": 0.13}, "F16": {"Vzz_1e21_V_per_m2": 17.2, "asymmetry": 0.05}}}, "structure": {"cell": {"a": 8.372, "b": 8.31, "c": 9.033, "alpha": 68.71, "beta": 74.7, "gamma": 76.77}, "sites": [["Sb", "2i", 0.1035, 0.2003, 0.2437], ["Sb", "2i", 0.2747, 0.5854, 0.2535], ["Xe", "2i", 0.2653, 0.1228, 0.7029], ["F", "2i", 0.0164, 0.6959, 0.9232], ["F", "2i", 0.0087, -0.0085, 0.3223], ["F", "2i", 0.0478, 0.6878, 0.2586], ["F", "2i", 0.0588, 0.6937, 0.621], ["F", "2i", 0.1344, 0.0364, 0.9064], ["F", "2i", 0.2135, 0.4191, 0.1631], ["F", "2i", 0.1993, 0.4257, 0.4601], ["F", "2i", 0.2384, 0.1126, 0.4034], ["F", "2i", 0.2727, 0.3176, 0.7548], ["F", "2i", 0.283, 0.1198, 0.1027], ["F", "2i", 0.3317, 0.72, 0.0371], ["F", "2i", 0.3135, 0.8961, 0.6949], ["F", "2i", 0.3257, 0.7376, 0.3371], ["F", "2i", 0.4278, 0.0334, 0.823], ["F", "2i", 0.4541, 0.1721, 0.5414], ["F", "2i", 0.4859, 0.45, 0.2464]], "relaxed_in": "r²SCAN+rVV10", "starting_structure": "a calculated one from the Materials Project"}, "ground_state": {"method": "r²SCAN+rVV10", "program": "dft", "energy_above_hull_meV_per_atom": 0, "magnetic_order": "none"}, "notes_on_the_results": {"notes": ["By Löwdin's projections, Sb1's p orbital along the axis of Vzz holds 0.49 electrons, and the two across it 0.48 each on average; Sb2's p orbital along the axis of Vzz holds 0.48 electrons, and the two across it 0.48 each on average. These counts move charge from anions to cations, so they compare only between sites with like neighbours, and to about 0.03 electron. In our tests an imbalance of under 0.2 electron followed the gradient poorly.", "The remaining notes are on the crystal's structure and ground state.", "The ground state's band edges weren't searched for again with spin–orbit coupling, so its gap with that may be too wide."]}, "run_times": {"this_property": ["r²SCAN+rVV10 single point with electric field gradients (38 atoms, 80 k-points): 58 s on 16 vCPUs (Intel Xeon).", "r²SCAN+rVV10 single point (38 atoms, 80 k-points): 66 s on 16 vCPUs (Intel Xeon).", "Together these used 33 vCPU-minutes."]}}